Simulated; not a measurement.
{"formula": "Sc2CoRu3", "space_group": "R-3m", "property": "magnetic ground state among collinear orders", "method": {"name": "r²SCAN", "program": "dft", "known_error": "On metals of V to Ni other than oxides and halides in our tests, it told rightly whether a magnet has a net moment or is an antiferromagnet in 82 of 96, made strong magnets' net moments 14% too large on average, and gave moments to 13 of 22 that have no magnetic order. Its competing phases and elements may have used any of our builds. Put on one zero, their energies agreed within 0.13 meV per atom in nine of ten, but about one magnetic run in fifty ended in another state."}, "notes": ["The moments are spins alone, and a site's is that within a sphere whose radius is about 0.4 of its atom's shortest bond.", "Moments that are too large can reverse the polarisation's sign, as they do in iron.", "r²SCAN puts the magnetic metals Cr, Fe and Co too low in energy beside many of their compounds, so one that has been made can seem unstable, most of all where that element is among its competing phases.", "In our tests r²SCAN made most magnetic metals' net moments too large, a few by over half. A weak moment can be several times too large, and even a large one may not be real."], "caution": "Some of these results are doubtful; see the notes after them.", "values": {"magnetic_order": "ferromagnetic", "kind_of_order_is_decided_in_this_method": true, "net_moment_μB_per_formula_unit": 0.92, "magnetisation_T": 0.12, "site_moments_μB": {"Sc": -0.11, "Co": 1.46}, "spin_polarisation_at_fermi_level_percent": -26, "list_of_orders": [{"order": "parallel spins", "energy_meV_per_magnetic_atom": 0}, {"order": "spins opposed in 1/6 of the Co–Co pairs at 5.05 Å", "energy_meV_per_magnetic_atom": 13.4}, {"order": "spins opposed in 1/3 of the Co–Co pairs at 5.05 Å", "energy_meV_per_magnetic_atom": 30}, {"order": "spins opposed in 2/3 of the Co–Co pairs at 5.05 Å", "energy_meV_per_magnetic_atom": 99}, {"order": "spins opposed in all of the Co–Co pairs at 5.05 Å", "energy_meV_per_magnetic_atom": 177}]}, "structure": {"cell": {"a": 5.13, "c": 12.277}, "sites": [["Sc", "6c", 0, 0, 0.3751], ["Co", "3a", 0, 0, 0], ["Ru", "9d", 0.5, 0, 0.5]], "relaxed_in": "r²SCAN", "starting_structure": "a calculated one from the Alexandria database"}, "ground_state": {"method": "r²SCAN", "program": "dft", "energy_above_hull_meV_per_atom": 31}, "notes_on_the_results": {"notes": ["By their coarse meshes of k-points, the list's energies can be several meV off.", "The polarisation is averaged over about 0.1 eV, and is negative since it favours the minority spin.", "This is the lowest state found from six collinear starts. The list's distances and energies, per Co, are from rougher runs with fewer k-points, on the structure relaxed from parallel spins. With the two compared states relaxed and with the full k-points, the best other state of short period (spins opposed in 1/3 of the pairs at 5.05 Å) lies 32 meV per Co higher. An order that turns over less often, as with two layers up and two down, or unevenly, as with one spin in four, lies closer to parallel spins, at +17.7 meV per Co with the full k-points, but isn't counted as the best other state. The list leaves out the state without moments, which lies at +233."]}}